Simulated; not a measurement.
{"fragment": "CH3C(O)CHCCHCH", "formula": "C6H6O", "face": "Ir(111)", "about": "Part of a network of reactions for the thermal atomic layer deposition of Ir on itself. The slab was cut from the crystal at rev-vdW-DF2's lattice (a = 3.859 Å), and is 11.1 Å thick, with its lowest 67% of atoms held. In rev-vdW-DF2's tests of this slab with Cl, CO and an adatom, a finer k-mesh than the energies' moved an energy of adsorption by up to 0.02 eV (1.0%), a wider cell (where the site was the same) by 0.05 eV (2.3%), and more held layers by 0.06 eV (2.9%), where the percentages are of those energies' mean size.", "method": "Plane-wave PAW DFT. rev-vdW-DF2 made the structures and vibrations, from starts that learned potentials proposed, and r²SCAN+rVV10, optB88-vdW and RPBE are single points on those structures. optB88-vdW is close kin to rev-vdW-DF2, so their agreement shows little, and RPBE has no dispersion, so it binds large fragments too weakly. A star marks what is adsorbed. Each fragment is alone in its cell on a clean face, where a film that grows is crowded and rough. Energies are electronic, with no zero-point energy unless they say so. The slab is Ir96, with its lowest 64 atoms held, in a cell of 1.03 nm² by 30 Å, with a dipole correction. Its k-mesh is 2×2 shifted for structures and 3×3 shifted for energies, which are extrapolated from a Gaussian smearing of 0.2 eV. Each energy had a search for lower electronic states. rev-vdW-DF2's also tested for a magnet, and the other methods have spin only where it found one. Free molecules and solids were relaxed in rev-vdW-DF2 too, in cells and meshes of their own, and each method has one cutoff for them and the slab. Atoms count as bonded within 1.22 times the sum of their covalent radii plus 0.1 Å, and hollows of different stacking aren't told apart. Wavenumbers are with the slab held still, so by the reduced mass the stretch of a bond to one of its atoms is too low, by up to about half where that atom is much the lighter.", "search": "The learned potential PET-MAD relaxed 112 starts, which were made by docking it at random sites. It then tried 96 changes to the lowest. Another learned potential relaxed 144 more starts. DFT relaxed 5 of the proposed structures.", "known_errors": ["Against 9 binding energies of H, O and small molecules on Ru, Rh and Ir, derived from measurements, the mean absolute error was 0.33 eV (29% of the mean size) in rev-vdW-DF2, 0.49 (43%) in r²SCAN+rVV10, 0.33 (29%) in optB88-vdW and 0.29 (25%) in RPBE. In rev-vdW-DF2, all of them were too strong. RPBE's error is mostly that of NH₃ and two alkanes, which it binds too weakly or not at all. In rev-vdW-DF2, 7 differences between them of over 0.2 eV (0.61 on average) were 25% off, and 100% had the right sign. So rev-vdW-DF2 missed our pass mark (0.2 eV and 25%, with differences under 50% off and 85% right in sign). Trends between faces are barely tested. No measured case had a halogen, a precursor or a large ligand, or was on Mo or a compound.", "A random 75 early fragments were searched again, about three times as hard and from another seed. In rev-vdW-DF2 that found a state over 0.1 eV lower (3% of a mean formation energy) in 6 of them, by at most 0.8 eV. The larger ones among them had had about 50 to 65 starts on PET-MAD, where later ones have 112."], "first_starts_that_became_something_else_on_PET-MAD": {"cyclo[C(CHC(CH3)(O))CHCH]*": 2, "cyclo[CCH(C(CH3)(O))CHCH]*": 1, "CH3C(O)CHCCCH* + H*": 1}, "formation_energy_eV": {"reaction": "6 CH4(g) + H2O(g) → CH3C(O)CHCCHCH* + 10 H2(g)", "rev-vdW-DF2": 5.04, "r²SCAN+rVV10": 5.41, "optB88-vdW": 5.13, "RPBE": 7.48, "range": "2.44 eV, 42% of their mean size (0.37 eV without RPBE)", "signs": "agree"}, "in_rev-vdW-DF2": {"bonded": "C to 2 Ir; C to 1 Ir (×2); C to 3 Ir; O to 1 Ir", "bonds_to_the_slab_Å": {"C1–Ir(s)": [2.0, 2.36], "C3–Ir(s)": [2.2], "C5–Ir(s)": [2.02, 2.4, 2.46], "C6–Ir(s)": [2.17], "O13–Ir(s)": [2.1]}, "own_bonds_Å": {"C1–C3": 1.43, "C3–C5": 1.44, "C5–C6": 1.48, "C6–C8": 1.46, "C8–C9": 1.5, "C8–O13": 1.26}, "bader_charge_e": -0.59, "bader_charges_e": {"C1": -0.23, "C3": -0.09, "C5": -0.19, "C6": -0.11, "C8": 0.82, "C9": 0.01, "O13": -1.06}, "work_function_eV": {"clean": 5.75, "with_it": 4.32}, "d_band_centre_of_the_bonded_atoms_when_clean_eV": -2.13, "largest_move_of_a_slab_atom_Å": 0.13, "wavenumbers_cm-1": "60 110 118 160 207 235 258 305 351 427 470 488 538 579 610 661 745 888 894 944 961 995 1024 1097 1149 1197 1208 1328 1349 1357 1404 1417 1508 2936 2938 2981 2998 3002 3062", "poses_and_their_eV_above_it_on_the_structures_mesh": [["C to 2 Ir; C to 1 Ir (×2); C to 3 Ir; O to 1 Ir", 0.0], ["C to 2 Ir (×2); C to 1 Ir (×3); O to 1 Ir", 0.16], ["C to 2 Ir (×2); C to 1 Ir (×2); O to 1 Ir", 0.16], ["C to 2 Ir (×2); C to 1 Ir (×2); O to 1 Ir", 0.26]], "structure_Å": "C1 0.00 0.00 1.69; H2 -0.88 0.29 2.29; C3 1.25 0.53 2.16; H4 1.24 1.25 2.99; C5 2.52 0.05 1.66; C6 3.72 0.74 2.18; H7 3.50 1.61 2.81; C8 4.83 -0.04 2.72; C9 5.39 0.35 4.05; H10 6.18 -0.35 4.36; H11 5.82 1.37 3.95; H12 4.60 0.41 4.81; O13 5.37 -1.02 2.14; Ir(s) -0.19 -1.19 0.09; Ir(s) 1.17 1.27 0.09; Ir(s) 3.99 1.24 0.08; Ir(s) 2.59 -1.21 0.08; Ir(s) 5.32 -1.18 0.05"}, "run_times": ["a search for a fragment's poses with the learned potential PET-MAD (109 atoms): 919 s on 16 vCPUs (Intel Xeon).", "relaxations with a learned potential, and not DFT (109 atoms): 16 s on one shared H100.", "rev-vdW-DF2 relaxation of a slab, 6 runs (96 to 109 atoms): 58 to 311 s each on 16 vCPUs (AMD EPYC).", "rev-vdW-DF2 single point on a slab, with a search for lower electronic states, 3 runs (96 to 109 atoms): 37 to 696 s each on 16 vCPUs (AMD EPYC).", "r²SCAN+rVV10 single point on a slab, with a search for lower electronic states, 2 runs (96 to 109 atoms): 276 to 318 s each on 16 vCPUs (AMD EPYC).", "optB88-vdW single point on a slab, with a search for lower electronic states, 2 runs (96 to 109 atoms): 70 to 140 s each on 16 vCPUs (AMD EPYC).", "RPBE single point on a slab, with a search for lower electronic states, 2 runs (96 to 109 atoms): 52 to 89 s each on 16 vCPUs (AMD EPYC).", "rev-vdW-DF2 force constants of an adsorbate by finite differences in the DFT code, 3 runs (109 atoms): 780 to 1,070 s each on 16 vCPUs (AMD EPYC)."]}